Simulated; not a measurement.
{"material": "amorphous Al₁O₁.₂₉N₀.₁₄ on InP", "family": "amorphous insulators on silicon, germanium and other cubic channels", "design": {"channel": "InP", "host": "Al", "guest": null, "share": 0.1, "nitrogen": 0.1}, "what": "band alignment of amorphous Al₁O₁.₂₉N₀.₁₄ and InP(001), as the mean of 10 stacks", "method": "A stack is periodic, with two abrupt interfaces on InP(001), and has no native oxide, interlayer or hydrogen. No fixed charge is added. Both of the channel's faces end in In. The insulator has just enough extra anions to take the electrons of the faces' cut bonds. The insulator was melted and quenched between the faces by the learned potential PET-MAD, with every mass set to 25 u, under restraints that keep the channel whole, its back bonds free of anions, the anions apart and the film unpolarised. Then r²SCAN relaxed it for up to about eight steps at one k-point, with the channel's inner planes held, and lined up the two sides by the potentials at their atoms. The insulator's edges are medians over 6 cells of the glass alone, which PET-MAD quenched and r²SCAN relaxed. They are from PBE0 with 1/ε∞ of exact exchange, in one snapshot of PET-MAD's zero-point and 300 K vibrations. The channel's edges are HSE06's at r²SCAN's lattice, with the valence edge raised as spin–orbit coupling raises r²SCAN's. The code is our DFT code, but for the channel's lattice and spin–orbit shift and the glass's ε∞, which are VASP's. VASP is version 6.6.1, in our patched build r9 for the channel, and our patched build r10 for the permittivity. Stacks and cells of the glass are tested by their structures, with limits of our own, and those that fail are left out of the means. A stack fails if no chain of bonds leads through its insulator, if it holds a molecule of N₂, or if it partly crystallised. A cell of the glass fails for either of the last two reasons, and also counts as partly crystallised if neighbouring cations' bond-order vectors q₆ overlap by over 0.5 on average. One with a bond between two anions is also run in r²SCAN on 2×2×2 k-points, and fails unless it has a gap of at least 0.5 eV there. Any that fail several tests are counted under only one. The method's own check against measurements was made without these tests. PET-MAD gives forces in two ways, as the gradient of its energy and by a quicker direct prediction, which needn't agree with it. The glass alone was quenched with the gradient. The stacks, and the glasses in the method's own check against measurements, were quenched with the direct forces. On average, the middles of the stacks' films are 88% as dense as the glass. The optical permittivity is from r²SCAN in VASP.", "check_against_measurements": {"summary": "This method failed its check, against internal photoemission from one group on 12 channels and photoemission from seven groups on silicon. Between channels, a change in the insulator's conduction edge over the channel's valence edge was 0.68 eV off (root mean square), where 0.5 was allowed and predicting no change gives 0.70. A change of insulator was 0.69 eV off for electrons, against 0.64, and 0.87 for holes, against 0.92. Without silica, both were about twice as far off as predicting no change. Against internal photoemission, the conduction edges of insulators other than silica lay 0.5 eV too low on silicon, on average, and 0.5 eV too high on germanium. Barriers for holes were 0.7 eV too high on average, and Al₂O₃'s and HfO₂'s on silicon 0.9 to 2.3 eV too high. Nine of the alloy channels weren't compared, SiGe among them. The channel's gap, which the barrier for electrons subtracts, is unchecked, as are the density, the permittivity and the bonds.", "properties": {}}, "caveats": ["The potential feels no long-range field, and it sets where the ions near the interface end up, and so the interface's dipole. Melting eight pairs again in r²SCAN moved their mean barriers by up to 0.7 eV, and the standard errors leave that out.", "A stack has a gap if r²SCAN gives it over 0.3 eV at its one k-point. The others are averaged in, and the mean is unsound if they are the majority.", "By our own rule, a cell is partly crystallised if its cations' strongest Bragg peak is over half a perfect crystal's. Glassy ones have 0.15 to 0.4 of it, and some lie between.", "The hybrid's gaps of these glasses can miss those of real films by about 2 eV either way. Silica's is 9.9 eV against a measured 8.9 (Afanas'ev and Stesmans, 2000)."], "against_photoemission": "This very pair wasn't compared. In the check's Al₂O₃ on InP, the insulator's conduction edge over the channel's valence edge is within 0.1 eV of one group's measured value, and the barrier for holes is 1.08 eV above what follows from that group's gap of the insulator. Nitrogen moves the valence edge, and this design may miss by another amount.", "percent_of_stacks_with_a_gap": 90.0, "channel_gap_ev": 1.329, "values": {"electron_barrier_ev": 2.7, "hole_barrier_ev": 2.567, "insulator_gap_ev": 6.596, "density_g_cm3": 3.122, "optical_permittivity": 2.936}, "standard_errors_of_sampling": {"electron_barrier_ev": 0.107, "hole_barrier_ev": 0.125, "insulator_gap_ev": 0.047, "density_g_cm3": 0.044, "optical_permittivity": 0.029}, "standard_deviation_between_stacks_ev": 0.327, "with_the_glass_edges_from": {"r2scan": {"electron_barrier_ev": 2.01, "hole_barrier_ev": 0.856}, "hse06": {"electron_barrier_ev": 2.199, "hole_barrier_ev": 1.637}, "dielectric_dependent_pbe0_at_rest": {"electron_barrier_ev": 2.825, "hole_barrier_ev": 2.631}}, "tests_of_the_structures": {"stacks": {"calculated": 10, "passed": 10}, "cells_of_the_glass": {"calculated": 6, "passed": 6}}, "definitions": "The barrier for holes is the channel's valence edge less the insulator's, and that for electrons is the insulator's conduction edge less the channel's. By our own rule, the glass's valence edge passes over one filled level for every 20 anions, which in oxides usually puts it 0.2 to 0.7 eV under the highest, and with nitrogen can put it further. Its conduction edge passes over up to as many empty levels that are spread over fewer than ten atoms.", "run_times": ["r²SCAN and HSE06 on the channel's crystal in our DFT code (8 atoms): 28 s on 16 vCPUs (AMD EPYC).", "melt and quench of the insulator on the channel with PET-MAD, 10 runs (274 atoms): 661 to 2,540 s each on 16 vCPUs (AMD EPYC, Intel Xeon).", "r²SCAN relaxation of the stack in our DFT code, 10 runs (274 atoms): 123 to 276 s each on 16 vCPUs (AMD EPYC, Intel Xeon).", "melt, quench and vibrations of the glass with PET-MAD, on its energy's gradient, 6 runs (124 atoms): 2,167 to 2,810 s each on 4 vCPUs (Intel Xeon).", "r²SCAN relaxation of the glass in our DFT code, 6 runs (124 atoms): 77 to 310 s each on 16 vCPUs (AMD EPYC).", "levels of the glass in our DFT code, once with HSE06 and twice with dielectric-dependent PBE0, 6 runs (124 atoms): 127 to 286 s each on 16 vCPUs (AMD EPYC, Intel Xeon)."]}